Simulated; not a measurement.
{"formula": "Sc2Si2O7", "space_group": "Fd-3m", "property": "surface energy and band edges", "of": {"face": "(1 1 0)", "termination": "half a plane of ScSi, with 2 O at 0.34 Å beneath it as cut"}, "method": {"name": "r²SCAN on a slab, with HSE06 for the band edges that are marked so", "program": "dft", "known_error": "In our tests on ten faces, ionisation energies were on average 0.4 eV off in HSE06 and 0.8 in r²SCAN, and up to 1.1 and 1.7 too low (MgO), and seven faces' affinities 0.3 and 0.4 eV off on average, and up to 0.9 and 1.2; the surface energy is untested."}, "notes": ["The band edges are the crystal's own, and leave out the face's states in the gap.", "The cut leaves half of one plane on each side, and a face that ends in a whole plane can have very different values.", "The cut breaks 26.2 Sc–O (2.01 to 2.32 Å) and 9.8 Si–O (1.78 Å) bonds per nm², for the two new faces together.", "The slab is bare and stoichiometric. A learned potential (PET-OMat) chose its cut and starting positions, from which r²SCAN relaxed it, with its middle held. A reconstruction may have been missed.", "The remaining notes are on the crystal's structure and ground state.", "The measured crystal that matches it was made under high pressure, and may be only metastable at normal pressure.", "A real form can lie above another if it is made at high pressure or temperature. DFT can also misrank two forms, as r²SCAN puts rutile above anatase, and hcp Co above bcc.", "The gap in r²SCAN is typically 20 to 30% too narrow, by our tests."], "caution": "Some of these results are doubtful; see the notes after them.", "values": {"surface_energy_J_per_m2": 1.41, "ionisation_energy_eV": 6.79, "electron_affinity_eV": 2.47, "ionisation_energy_hse06_eV": 7.54, "electron_affinity_hse06_eV": 1.86, "gap_at_face_eV": 3.86, "filled_surface_states_above_valence_top_eV": 0.46, "tensile_surface_stress_averaged_over_directions_N_per_m": 3.3, "outer_atoms_move_out_from_slab_middle_A": {"Sc": -0.06, "Si": -0.21}}, "structure": {"origin_choice": 2, "cell": {"a": 9.286}, "sites": [["Sc", "16c", 0, 0, 0], ["Si", "16d", 0.5, 0.5, 0.5], ["O", "8a", 0.125, 0.125, 0.125], ["O", "48f", 0.4261, 0.125, 0.125]], "relaxed_in": "r²SCAN", "starting_structure": "a measured one from the Crystallography Open Database", "slab": {"atoms": 132, "thickness_A": 19.7, "surface_cell": {"a": 6.57, "b": 9.29, "gamma": 90.0}}}, "ground_state": {"method": "r²SCAN", "program": "dft", "energy_above_hull_meV_per_atom": 68, "magnetic_order": "none"}, "notes_on_the_results": {"notes": ["Relaxing forms new Si–O bonds of 1.82 Å in place of severed ones.", "It moves O atoms by up to 2.3 Å, so the values are of a face that has rearranged, and may no longer end as it was cut.", "The surface stress isn't converged with thickness: a thinner slab gives 2.8 N/m.", "The remaining notes are on the crystal's structure and ground state.", "The crystal lies 68 meV per atom above another structure of this formula, a measured one (COD 1528085) in space group C2/m."]}, "run_times": {"this_property": ["The learned potential PET-OMat, first guess at the structure, which DFT may not use (22 atoms): 10 s on 4 vCPUs (AMD EPYC).", "The learned potential PET-OMat, screening and relaxations of candidate slabs, 3 runs: from 2.0 min (at most 128 atoms, 1 face) to 5.7 min (at most 128 atoms, 6 faces) on 16 vCPUs, summing to 11 min.", "r²SCAN relaxation in a fixed cell, 2 runs (6 k-points, cell with vacuum): 36 s (88 atoms, 6 steps) and 93 s (132 atoms, 9 steps) on 16 vCPUs (AMD EPYC).", "r²SCAN single point, 6 runs: from 19 s (88 atoms, 4 k-points, cell with vacuum) to 10 min (176 atoms, 36 k-points, cell with vacuum) on 16 vCPUs, summing to 16 min.", "r²SCAN single point, 2 runs (22 atoms, 96 k-points): 12 to 13 s each on 4 vCPUs (AMD EPYC).", "r²SCAN single point with band energies (132 atoms, 12 k-points, bands at 14 k-points, cell with vacuum): 2.2 min on 16 vCPUs (AMD EPYC).", "r²SCAN single point with band energies, 2 runs (22 atoms, bands at 1 k-point): 6 s (3×3×3 k-mesh) and 6 s (4×4×4 k-mesh) on 4 vCPUs (AMD EPYC).", "HSE06 single point with band energies (22 atoms, 3×3×3 k-mesh, bands at 3 k-points): 12 s on 16 vCPUs (AMD EPYC).", "HSE06 single point (88 atoms, 4 k-points, cell with vacuum): 19 min on 16 vCPUs (AMD EPYC).", "Together these used 14 vCPU-hours.", "These runs were for 2 cuts of its faces together."]}}